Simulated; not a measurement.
{"formula": "MgHf2Ir2", "space_group": "P4/mbm", "property": "Bader charges", "method": {"name": "r²SCAN, with Bader's analysis of the density", "program": "our DFT code", "known_error": "In our tests on over 100 crystals, our DFT code's and VASP's mean charges of an element differed by 0.01 e in the median, and by about 0.3 e at most, in perchlorates, where our DFT code's match a calculation with all the electrons."}, "notes": ["A Bader charge is not an oxidation state: in a salt it's usually smaller, and in an alloy it also counts how the atoms share the space.", "Our own script averages the atoms' charges, and gives any maximum of the density on a bond between two like atoms of a non-metal or metalloid to those atoms.", "Electrons between the atoms, as in an electride, count as an atom's unless the density has a maximum there.", "The values leave out spin–orbit coupling."], "values": {"mean_charges_e": {"Mg": 1.45, "Hf": 1.67, "Ir": -2.4}, "mean_basin_volumes_Å3": {"Mg": 7.7, "Hf": 13.6, "Ir": 29.1}}, "structure": {"cell": {"a": 7.741, "c": 3.111}, "sites": [["Mg", "2a", 0, 0, 0], ["Hf", "4h", 0.1544, 0.6544, 0.5], ["Ir", "4g", 0.3589, 0.8589, 0]], "relaxed_in": "r²SCAN", "starting_structure": "a calculated one from the Alexandria database"}, "ground_state": {"method": "r²SCAN", "program": "our DFT code", "energy_above_hull_meV_per_atom": 56, "magnetic_order": "none"}, "run_times": {"this_property": ["Our DFT code, r²SCAN single point with Bader charges (10 atoms, 500 k-points): 67 s on 4 vCPUs (Intel Xeon)."]}}